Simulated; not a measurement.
{"defect": "a dangling bond on Ge, backed by two O and one Ge", "passivant": "Sb in place of the Ge", "place": "1.2 Å into the amorphous GeO₂ from interface 1, Ge(001) under GeO₂", "stack": "GeO₂ on Ge(001) (model 2)", "series": ["one dangling bond's passivants (at H100, a dangling bond on Ge, backed by two O and one Ge) in a stack of GeO₂ on Ge(001) (model 2), by the passivant"], "model": "The clean cell has 192 atoms and is 11.4 × 11.4 Å in the plane. It repeats 18 Å of Ge and 10 Å of amorphous GeO₂, with no vacuum. In the plane the Ge has r²SCAN's lattice constant (a = 5.677 Å). The film is one small, fully bonded network of about 3.7 g/cm³, which stands in for the glass. The channel's atoms with one, two and three bonds to O number 3, 6 and 1 at interface 1, and 3, 3 and 4 at interface 2. The cell is one of 48 networks that were annealed by switching bonds under a model of springs, with four H atoms on chosen sorts of site. The learned potential PET-MAD relaxed the lowest, and r²SCAN chose among eight for a low energy, a clean gap, a small field in the channel and a usual density. The cell was aged until 47 anneals and pushes with PET-MAD proposed nothing that r²SCAN put 0.01 eV lower. r²SCAN then relaxed its atoms and its period. A real interface has many local structures, and this is only one.", "method": "Plane-wave PAW DFT in our DFT code, with waves that fade out about a cutoff of 510 eV and end at 561, the one k-point (¼, ¼, ¼) and 0.01 eV of Gaussian smearing. The meta-GGA r²SCAN and the screened hybrid HSE06 each relaxed all the atoms, at a fixed lattice. The learned potential PET-MAD, which knows no charge, relaxed 11 starts of the bare defect and 15 with the passivant, and proposed their forms. Rough neutral single points, and then the relaxed states' orbitals, suggested which charges could be stable with the Fermi level between about -1.6 and 1.9 eV on HSE06's scale below. No charge past ±4 was tried, nor past ±2 in a cell that differs from the clean one only by an O atom or an added H. r²SCAN relaxed the likeliest forms, and any that were built by rule, with the charge +1, 0 or −1 when bare and +2, +1 or 0 with the passivant. HSE06 relaxed the lowest of them, and further starts. Each charge's lowest state was then solved again with a free spin and a search for lower electronic states. A charge counts only if it stays at the defect, and its periodic images are removed by this study's own solution of Komsa and Pasquarello's model for layered dielectrics. The single points are only of the charges that HSE06 holds. So small a cell can't show a shallow level. A layer's band edges are calculated apart, in the same functional on a k-mesh, and lined up by the potential at its inner atoms. They are the bulk material's, and lack a thin layer's confinement, though a monolayer's are those of the lone sheet. A crystal's have r²SCAN's shift from spin–orbit coupling, which nothing else has, and a glass's lie in the tails of its bands. No energy has vibrations or temperature.", "known_errors": "Against 10 measured activation energies of H₂'s reaction with dangling bonds and of the H's loss, with zero-point terms, HSE06 was 0.35 eV off on average (16% of their size). That missed our marks, but beat predicting no change between like cases. The others' mean misses were: HISS 0.36 eV (17%), r²SCAN 0.39 eV (18%). At the Si and Ge of a channel, its barriers counted from H₂ in the gas were on average 0.33 eV too low (21%), and its energies to free an H atom 0.48 eV too high (18%). Some of the measured barriers count from H₂ dissolved in the oxide, which could move that first error by 0.1 eV (6%) either way. Those are all in Si, SiGe, SiC or SiO₂, and no other material's, passivant's or step's energy was checked. r²SCAN's anharmonic X–H stretches were on average 2.6% from 12 measured ones, some of them on free surfaces. That failed our check, as it did no better between like cases than predicting no change. Against 10 measured levels of dangling bonds at Si and SiC under SiO₂, HSE06 was 0.58 eV off on average (28% of the gap). That failed our check, as it did no better between like cases than predicting no change. On Si its +1/0 levels were on average 0.31 eV too low (28%), and its 0/−1 levels 0.13 eV too high (12%). On SiC those of a C adatom over a second-layer C, which may not be the measured centre, were 2.01 eV too high (62%). Against 46 measured levels of main-group defects in bulk crystals, placed in the middle of such stacks' channels, HSE06 gave a value for 43, and was 0.13 eV off on average (7% of the gap). That missed our marks, but beat predicting no change between like cases. Against 24 measured levels of transition metals placed likewise, HSE06 was 0.18 eV off on average (13% of the gap). That passed our check. Against 9 measured levels in insulators, which are less surely assigned, HSE06 gave a value for 7, and was 0.54 eV off on average (8% of the insulator's calculated gap), mostly too low. That missed our marks, but beat predicting no change between like cases. Against 36 measured valence offsets at insulators, HSE06 was 0.73 eV off on average (36% of their size), mostly too low. That missed our marks, but beat predicting no change between like cases. HSE06's isotropic hyperfine couplings were a median of 22% from 9 measured ones. That missed our marks, but beat predicting no change between like cases. This stack's HSE06 barrier for holes from Ge into amorphous GeO₂, as a mean over its interfaces, is 0.71 eV (18%) under the median of 3 laboratories' measurements, which span 0.9 eV. A 4×4 k-mesh moved r²SCAN's formation energies of seven defects by up to 0.03 eV (about 1%) in a stack on Si that is 12 Å wide, and a Si vacancy's by 0.18 eV (about 5%) in one of 11 Å. The search for forms had one round unless the method says two, and it can miss a lower one, above all in a glass. After one round, a harder search put some charge over 0.1 eV lower in r²SCAN in 18 of 70 random defects, by 0.55 eV on average (19% of those formation energies) and up to 1.3. After two, a third round did so in 8 of 50 others, by 0.47 eV on average (23% of those formation energies) and up to 1.0. A state with fewer than two unpaired electrons had our DFT code's light search for lower electronic states, and its standard one lowered none of 180 such states. In 139 defects, VASP's r²SCAN levels on the same structures differed by 0.02 eV on average (0.8% of the first layer's HSE06 gap). In 73 cases drawn at random, a wider search from another seed found a passivated form over 0.1 eV lower in r²SCAN for 21, by up to 3.44 eV (74% of its binding energy). In 69 cases, VASP's r²SCAN binding energy on the same structures differed by 0.03 eV on average (0.5%).", "notes": ["Bare: The defect may have further levels in its own layer's wider gap, since a charge whose orbital lies in the bands of Ge can't be kept on it here.", "With the passivant: Other charges were tried only in r²SCAN, which gave none that HSE06 took up. This cell can't show a shallow level.", "With the passivant: The defect may have further levels in its own layer's wider gap, since a charge whose orbital lies in the bands of Ge can't be kept on it here."], "conventions": "Edges, levels and orbitals count from each functional's own valence edge of Ge, where that layer comes nearest to the bare defect. A built-in field makes that edge vary with depth, which moves any energy that changes the charge. A binding energy is what it takes to remove the passivant, and a reaction energy is negative where passivation gives energy off. A solid element has its r²SCAN structure, a dense k-mesh, and no spin unless it's Cr, Mn, Fe, Co or Ni. An energy at an edge or at mid-gap has the Fermi level there in Ge, and each defect in its lowest held charge. Atoms keep their numbers in the clean stack, added ones follow those, and z runs across the layers. Each near atom is at its periodic image nearest the defect, so a bond may cross the cell's edge. An IAO charge is an atom's charge in our DFT code's intrinsic atomic orbitals.", "band_edges_eV": {"HSE06": {"Ge": {"valence": 0.0, "conduction": 0.67}, "amorphous GeO₂": {"valence": -3.24, "conduction": 1.94}}, "HISS": {"Ge": {"valence": 0.0, "conduction": 0.93}, "amorphous GeO₂": {"valence": -3.73, "conduction": 2.55}}, "TASK": {"Ge": {"valence": 0.0, "conduction": 0.73}, "amorphous GeO₂": {"valence": -2.82, "conduction": 2.41}}, "r²SCAN": {"Ge": {"valence": 0.0, "conduction": 0.26}, "amorphous GeO₂": {"valence": -2.56, "conduction": 1.38}}, "G₀W₀ from HSE06, in the bulk crystal, on HSE06's scale, with no like correction to the defect's levels": {"known_error": "G₀W₀'s edges aren't shown to be better than the hybrids'.", "Ge": {"valence": -0.51, "conduction": 0.27}}}, "reaction_energy_at_mid-gap_eV": {"exchanging atoms with rhombohedral Sb and Ge": {"HSE06": -0.16, "HISS": -0.21, "r²SCAN": -0.33}}, "effect on the gap of Ge": {"bare, it has a deep level in the gap; with the passivant, it is neutral across the gap": ["HSE06", "HISS", "r²SCAN"]}, "lowest_held_charges_as_the_Fermi_level_rises_through_that_gap": {"bare": {"HSE06": ["+1", "−1"], "HISS": ["+1", "−1"], "TASK": ["+1", "0", "−1"], "r²SCAN": ["+1", "−1"]}, "passivated": {"HSE06": ["0"], "HISS": ["0"], "r²SCAN": ["0"]}}, "charge_transition_levels_eV": {"bare": {"+1/0, which are never the lowest together in HSE06": {"HSE06": 0.62, "HISS": 0.75, "TASK": 0.18, "r²SCAN": 0.31}, "+1/−1": {"HSE06": 0.5, "HISS": 0.7, "TASK": 0.22, "r²SCAN": 0.22}, "0/−1, which are never the lowest together in HSE06": {"HSE06": 0.38, "HISS": 0.66, "TASK": 0.26, "r²SCAN": 0.14}}, "passivated": "No deep level was found."}, "agreement_of_the_functionals": {"all_give_the_reaction_with_the_elements_one_sign": true, "all_give_one_effect_on_the_gap": true}, "bare_at_mid-gap_in_HSE06": [{"charge": "+1", "net_spin_moment_mu_B": 0, "atoms": [{"atom": "Ge99", "bonds_angstrom": {"O133": 1.722, "O165": 1.762, "O138": 1.945, "Ge96": 2.444}, "bond_angles_degrees": [83.7, 103.8, 105.9, 112.7, 117.7, 128.2], "iao_charge": 1.19, "iao_charge_in_the_clean_stack": 0.96}], "new_bonds_angstrom": {"Ge99–O138": 1.94}, "largest_move_of_a_host_atom_angstrom": {"within 5 Å": 1.14, "beyond": 1.03}, "included_correction_for_periodic_images_eV": 0.05}], "passivated_in_HSE06": [{"charge": "0", "net_spin_moment_mu_B": 0, "atoms": [{"atom": "Sb193", "bonds_angstrom": {"O165": 1.952, "O133": 1.967, "Ge96": 2.699}, "bond_angles_degrees": [83.8, 94.8, 102.6], "iao_charge": 1.18}], "new_bonds_angstrom": {"Ge96–Sb193": 2.7, "O133–Sb193": 1.97, "O165–Sb193": 1.95}, "largest_move_of_a_host_atom_angstrom": {"within 5 Å": 0.79, "beyond": 0.62}, "included_correction_for_periodic_images_eV": 0.0, "near_atoms_angstrom": {"Sb193": [0.0, 0.0, 0.0], "O165": [1.6, -0.73, -0.85], "O133": [-1.08, -1.63, -0.24], "Ge96": [-1.43, 0.91, -2.1], "O135": [-2.54, 0.46, 1.03], "O166": [2.09, -1.04, 1.96], "Ge130": [-1.26, -2.8, 1.01], "O154": [2.03, 2.31, 1.24], "Ge126": [1.87, -1.9, -2.12], "O172": [-2.63, 2.02, -1.31], "O140": [0.25, -3.08, 1.81], "O138": [0.29, -2.52, -2.54], "O180": [-2.23, -2.07, 2.29], "O181": [0.66, 3.63, -0.98], "Ge115": [-2.9, -0.48, 2.46], "Ge108": [1.17, -2.14, 2.97], "Ge110": [-3.45, 1.72, 0.2]}}], "charges_tried_and_not_held_with_the_passivant": {"r²SCAN": {"+2": "a hole lay in the stack's own filled states, wholly or in part", "+1": "a hole lay in the stack's own filled states, wholly or in part"}}, "run_times": ["r²SCAN relaxation in our DFT code, 7 runs (191 to 192 atoms): 68 to 643 s each on 16 vCPUs (AMD EPYC, Intel Xeon).", "search of the defect's forms with the learned potential PET-MAD, 2 runs (191 atoms): 142 to 153 s each on 16 vCPUs (AMD EPYC).", "r²SCAN single point with a search for lower states in our DFT code, 4 runs (191 to 192 atoms): 164 to 534 s each on 16 vCPUs (AMD EPYC, Intel Xeon).", "r²SCAN rough single points on the proposed forms in our DFT code, 3 runs (191 atoms): 103 to 145 s each on 16 vCPUs (AMD EPYC, AMD EPYC 9755).", "HSE06 relaxation in our DFT code, 4 runs (191 to 192 atoms): 273 to 614 s each on 32 vCPUs (AMD EPYC, Intel Xeon).", "HSE06 single point with a search for lower states in our DFT code, 4 runs (191 to 192 atoms): 39 to 55 s each on one H200.", "HISS single point with a search for lower states in our DFT code, 4 runs (191 to 192 atoms): 54 to 67 s each on one H200.", "TASK single point with a search for lower states in our DFT code, 4 runs (191 to 192 atoms): 150 to 460 s each on 16 vCPUs (AMD EPYC, Intel Xeon).", "r²SCAN relaxation in our DFT code, 10 runs (191 to 192 atoms): 13 to 25 s each on one H100.", "r²SCAN single point with a search for lower states in our DFT code (191 atoms): 13 s on one H100.", "HSE06 relaxation in our DFT code (191 atoms): 19 s on one H100.", "HSE06 single point with a search for lower states in our DFT code (191 atoms): 41 s on one H100.", "HISS single point with a search for lower states in our DFT code (191 atoms): 57 s on one H100."]}